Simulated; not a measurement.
{"material": "Ge/Ge₀.₈₇₅Sn₀.₁₂₅ on Ge(001)", "family": "junctions of silicon, germanium and tin", "design": {"substrate": "Ge", "face": "001", "first": "Ge", "second": "Ge0.875Sn0.125"}, "junction": "Ge/Ge₀.₈₇₅Sn₀.₁₂₅ on Ge(001)", "substrate": "Ge", "face": "001", "method": "VASP 6.6.1, with our DFT code for larger cells. Each layer is strained to the substrate's lattice and relaxed in r²SCAN+rVV10. Its band edges are HSE06's, plus the shift that spin–orbit coupling gives the valence edge in r²SCAN. A superlattice of the two, relaxed in r²SCAN, lines them up. An alloy's conduction edge is the centre of its lowest unfolded valley. An alloy's valence edge comes from the centre of its cell's three top levels, split again by the standard three-band formula, with its parents' calculated splitting under this strain and the cell's own strength of spin–orbit coupling. For the second layer, our DFT code then relaxed the small cell and several random ones of 256 atoms in r²SCAN+rVV10, under the same strain, and calculated their levels in HSE06. The random cells' mean edges take the place of the small cell's. They are lined up with that cell by the mean potential at their atoms. The two programs' energies are matched at the small cell's highest filled and lowest empty levels, and our DFT code's unfolded weights are scaled to match VASP's in the small cell. The superlattice, the spin–orbit shift and the structures that are shown are the small cell's. In each random cell, the top levels that the strain leaves within 0.1 eV of the highest are averaged and split again, and a valley's centre leaves out levels over 1 eV above its median.", "check_against_measurements": {"summary": "Against 19 measured junctions on (001), the barrier for holes missed by 0.10 eV on average, which passed narrowly. Most were measured by only one laboratory each, 17 have pure silicon as one side, and only three differ in tin, by up to 10%. The four barriers for electrons all join silicon to alloys with at most 35% germanium, so those in germanium-rich or tin alloys are unchecked, as are junctions of germanium with its tin alloys, the (110) face and the gaps.", "properties": {"barrier for holes": {"bar": "met", "least_change_taken_as_resolved": "0.2 eV"}, "barrier for electrons": {"bar": "missed, with only four measured junctions against the six needed, though those were 0.05 eV off on average", "least_change_taken_as_resolved": "0.2 eV"}}}, "limits": "The atoms are at rest and the interfaces abrupt. Each layer is taken as coherent and uniform, whether or not it could be grown so. This method's gaps are mostly too small, by up to about 0.3 eV in cubic III–V compounds, 0.5 in cubic II–VI ones and 0.9 in ZnO, so it can close a narrow gap that is really open. The random cells' standard errors are only from the scatter between them, and their edges aren't known to have converged with their size. A widely spread valley's centre is only a rough stand-in for a band edge, since real states lie below it. It depends a little on how the two programs' energies are matched, and on how far up its levels are counted. Alloys of very unlike anions can have partly localised states above their valence edge. The check against measurements was made without the larger cells, so it doesn't test that step.", "definition": "A barrier is the step in energy that a carrier meets in passing from the first layer into the second, as the mean of the superlattice's two interfaces. For electrons it is the second layer's conduction edge less the first's, and for holes the first layer's valence edge less the second's.", "barriers_eV": {"HSE06": {"electrons": -0.029, "holes": -0.203}, "HSE06 with spin–orbit coupling": {"electrons": -0.029, "holes": -0.225}}, "alignment_as_calculated": "of type I, with both carriers in the second layer, though its smaller barrier is near enough to zero for the method's error to change the type", "first_layer": {"material": "Ge", "cell": "four atoms", "unstrained_a_by_Vegards_law_A": 5.65, "mean_strain_in_plane_percent": 0.0, "strain_along_growth_axis_percent": 0.0, "mean_tensile_stress_in_plane_GPa": -0.0, "mean_bond_lengths_A": {"Ge–Ge": 2.447}, "band_gap_eV": {"HSE06": 0.812, "HSE06 with spin–orbit coupling": 0.716}, "HSE06_valleys_above_conduction_edge_eV": {"L": [-0.0, -0.0, 0.0, 0.0], "Γ": [0.09], "Δ": [0.24, 0.24, 0.24], "X": [0.44, 0.44, 0.44]}, "r2SCAN_splitting_of_top_two_valence_bands_eV": 0.0, "structure_before_relaxing": {"cell_A": [[3.995, 0.0, 0.0], [0.0, 3.995, 0.0], [0.0, 0.0, 5.65]], "symbols": ["Ge", "Ge", "Ge", "Ge"], "positions_A": [[0.0, 0.0, 0.706], [1.998, 0.0, 2.119], [1.998, 1.998, 3.531], [0.0, 1.998, 4.944]]}, "structure_after_relaxing": {"cell_A": [[3.995, 0.0, 0.0], [0.0, 3.995, 0.0], [0.0, 0.0, 5.65]], "symbols": ["Ge", "Ge", "Ge", "Ge"], "positions_A": [[0.0, 0.0, 0.706], [1.998, 0.0, 2.119], [1.998, 1.998, 3.531], [0.0, 1.998, 4.944]]}}, "second_layer": {"material": "Ge0.875Sn0.125", "cell": "one special quasirandom structure of 32 atoms, and 4 random cells of 256 for its edges", "unstrained_a_by_Vegards_law_A": 5.761, "mean_strain_in_plane_percent": -1.93, "strain_along_growth_axis_percent": 1.65, "mean_tensile_stress_in_plane_GPa": -2.8, "mean_bond_lengths_A": {"Ge–Ge": 2.447, "Ge–Sn": 2.571, "Sn–Sn": 2.697}, "band_gap_eV": {"HSE06": 0.58, "HSE06 with spin–orbit coupling": 0.461}, "standard_errors_of_the_random_cells_mean_eV": {"valence_edge": 0.002, "conduction_edge": 0.005, "gap": 0.006}, "HSE06_valleys_above_conduction_edge_eV": {"Γ": [0.0], "L": [0.01, 0.01, 0.01, 0.01], "Δ": [0.17, 0.17, 0.5], "X": [0.35, 0.35, 0.64]}, "splitting_of_top_two_valence_bands_from_its_parents_under_this_strain_eV": 0.136, "small_cells_own_highest_level_above_the_valence_edge_eV": 0.048, "structure_before_relaxing": {"cell_A": [[7.99, 0.0, 0.0], [0.0, 7.99, 0.0], [0.0, 0.0, 11.735]], "symbols": ["Ge", "Ge", "Ge", "Ge", "Ge", "Ge", "Ge", "Ge", "Ge", "Ge", "Ge", "Ge", "Ge", "Ge", "Ge", "Ge", "Ge", "Ge", "Ge", "Sn", "Ge", "Sn", "Ge", "Sn", "Ge", "Ge", "Ge", "Ge", "Ge", "Ge", "Sn", "Ge"], "positions_A": [[0.0, 0.0, 0.733], [1.998, 0.0, 2.2], [1.998, 1.998, 3.667], [0.0, 1.998, 5.134], [0.0, 0.0, 6.601], [1.998, 0.0, 8.068], [1.998, 1.998, 9.534], [0.0, 1.998, 11.001], [0.0, 3.995, 0.733], [1.998, 3.995, 2.2], [1.998, 5.993, 3.667], [0.0, 5.993, 5.134], [0.0, 3.995, 6.601], [1.998, 3.995, 8.068], [1.998, 5.993, 9.534], [0.0, 5.993, 11.001], [3.995, 0.0, 0.733], [5.993, 0.0, 2.2], [5.993, 1.998, 3.667], [3.995, 1.998, 5.134], [3.995, 0.0, 6.601], [5.993, 0.0, 8.068], [5.993, 1.998, 9.534], [3.995, 1.998, 11.001], [3.995, 3.995, 0.733], [5.993, 3.995, 2.2], [5.993, 5.993, 3.667], [3.995, 5.993, 5.134], [3.995, 3.995, 6.601], [5.993, 3.995, 8.068], [5.993, 5.993, 9.534], [3.995, 5.993, 11.001]]}, "structure_after_relaxing": {"cell_A": [[7.99, 0.0, 0.0], [0.0, 7.99, 0.0], [0.0, 0.0, 11.712]], "symbols": ["Ge", "Ge", "Ge", "Ge", "Ge", "Ge", "Ge", "Ge", "Ge", "Ge", "Ge", "Ge", "Ge", "Ge", "Ge", "Ge", "Ge", "Ge", "Ge", "Sn", "Ge", "Sn", "Ge", "Sn", "Ge", "Ge", "Ge", "Ge", "Ge", "Ge", "Sn", "Ge"], "positions_A": [[0.02, 0.006, 0.732], [1.967, -0.015, 2.223], [1.915, 2.012, 3.563], [0.033, 2.015, 5.069], [0.098, -0.003, 6.455], [1.953, -0.037, 8.044], [1.918, 1.993, 9.43], [0.024, 2.018, 10.984], [0.035, 3.998, 0.75], [1.966, 4.008, 2.219], [1.982, 5.972, 3.661], [0.018, 5.975, 5.095], [0.021, 4.0, 6.54], [1.968, 4.025, 8.056], [1.974, 5.991, 9.549], [0.099, 5.985, 11.084], [3.979, -0.062, 0.837], [6.026, -0.032, 2.197], [6.079, 1.995, 3.583], [3.969, 2.009, 5.083], [3.879, -0.085, 6.565], [6.019, 0.05, 7.967], [6.087, 2.092, 9.501], [3.985, 2.011, 10.991], [3.965, 4.057, 0.856], [6.026, 4.023, 2.197], [6.011, 5.99, 3.683], [3.978, 5.966, 5.108], [3.983, 4.06, 6.649], [6.031, 3.966, 7.98], [5.994, 5.922, 9.635], [3.88, 5.98, 11.099]]}}, "superlattice_before_relaxing": {"cell_A": [[7.99, 0.0, 0.0], [0.0, 7.99, 0.0], [0.0, 0.0, 34.517]], "symbols": ["Ge", "Ge", "Ge", "Ge", "Ge", "Ge", "Ge", "Ge", "Ge", "Ge", "Ge", "Ge", "Ge", "Ge", "Ge", "Ge", "Ge", "Ge", "Ge", "Ge", "Ge", "Ge", "Ge", "Ge", "Ge", "Ge", "Ge", "Ge", "Ge", "Ge", "Ge", "Ge", "Ge", "Ge", "Ge", "Ge", "Ge", "Ge", "Ge", "Ge", "Ge", "Ge", "Ge", "Ge", "Ge", "Ge", "Ge", "Ge", "Ge", "Ge", "Ge", "Ge", "Ge", "Ge", "Ge", "Ge", "Ge", "Ge", "Ge", "Ge", "Ge", "Ge", "Ge", "Ge", "Ge", "Ge", "Ge", "Sn", "Ge", "Sn", "Ge", "Sn", "Ge", "Ge", "Ge", "Ge", "Ge", "Ge", "Sn", "Ge", "Ge", "Ge", "Ge", "Ge", "Ge", "Ge", "Ge", "Ge", "Ge", "Ge", "Ge", "Sn", "Ge", "Ge", "Ge", "Ge"], "positions_A": [[7.99, 7.99, 0.706], [1.998, 7.99, 2.119], [1.998, 1.998, 3.531], [7.99, 1.998, 4.944], [7.99, 7.99, 6.356], [1.998, 7.99, 7.769], [1.998, 1.998, 9.181], [7.99, 1.998, 10.594], [7.99, 7.99, 12.006], [1.998, 7.99, 13.419], [1.998, 1.998, 14.831], [7.99, 1.998, 16.244], [7.99, 3.995, 0.706], [1.998, 3.995, 2.119], [1.998, 5.993, 3.531], [7.99, 5.993, 4.944], [7.99, 3.995, 6.356], [1.998, 3.995, 7.769], [1.998, 5.993, 9.181], [7.99, 5.993, 10.594], [7.99, 3.995, 12.006], [1.998, 3.995, 13.419], [1.998, 5.993, 14.831], [7.99, 5.993, 16.244], [3.995, 7.99, 0.706], [5.993, 7.99, 2.119], [5.993, 1.998, 3.531], [3.995, 1.998, 4.944], [3.995, 7.99, 6.356], [5.993, 7.99, 7.769], [5.993, 1.998, 9.181], [3.995, 1.998, 10.594], [3.995, 7.99, 12.006], [5.993, 7.99, 13.419], [5.993, 1.998, 14.831], [3.995, 1.998, 16.244], [3.995, 3.995, 0.706], [5.993, 3.995, 2.119], [5.993, 5.993, 3.531], [3.995, 5.993, 4.944], [3.995, 3.995, 6.356], [5.993, 3.995, 7.769], [5.993, 5.993, 9.181], [3.995, 5.993, 10.594], [3.995, 3.995, 12.006], [5.993, 3.995, 13.419], [5.993, 5.993, 14.831], [3.995, 5.993, 16.244], [0.02, 0.006, 17.682], [1.967, 7.975, 19.173], [1.915, 2.012, 20.513], [0.033, 2.015, 22.019], [0.098, 7.987, 23.405], [1.953, 7.953, 24.994], [1.918, 1.993, 26.38], [0.024, 2.018, 27.934], [0.035, 3.998, 17.7], [1.966, 4.008, 19.169], [1.982, 5.972, 20.611], [0.018, 5.975, 22.045], [0.021, 4.0, 23.49], [1.968, 4.025, 25.006], [1.974, 5.991, 26.499], [0.099, 5.985, 28.034], [3.979, 7.928, 17.787], [6.026, 7.958, 19.147], [6.079, 1.995, 20.533], [3.969, 2.009, 22.033], [3.879, 7.906, 23.515], [6.019, 0.05, 24.917], [6.087, 2.092, 26.451], [3.985, 2.011, 27.941], [3.965, 4.057, 17.806], [6.026, 4.023, 19.147], [6.011, 5.99, 20.633], [3.978, 5.966, 22.058], [3.983, 4.06, 23.599], [6.031, 3.966, 24.93], [5.994, 5.922, 26.585], [3.88, 5.98, 28.049], [0.02, 0.006, 29.394], [1.967, 7.975, 30.884], [1.915, 2.012, 32.225], [0.033, 2.015, 33.731], [0.035, 3.998, 29.411], [1.966, 4.008, 30.88], [1.982, 5.972, 32.323], [0.018, 5.975, 33.757], [3.979, 7.928, 29.498], [6.026, 7.958, 30.858], [6.079, 1.995, 32.245], [3.969, 2.009, 33.745], [3.965, 4.057, 29.517], [6.026, 4.023, 30.858], [6.011, 5.99, 32.344], [3.978, 5.966, 33.77]]}, "superlattice_after_relaxing": {"cell_A": [[7.99, 0.0, 0.0], [0.0, 7.99, 0.0], [0.0, 0.0, 34.517]], "symbols": ["Ge", "Ge", "Ge", "Ge", "Ge", "Ge", "Ge", "Ge", "Ge", "Ge", "Ge", "Ge", "Ge", "Ge", "Ge", "Ge", "Ge", "Ge", "Ge", "Ge", "Ge", "Ge", "Ge", "Ge", "Ge", "Ge", "Ge", "Ge", "Ge", "Ge", "Ge", "Ge", "Ge", "Ge", "Ge", "Ge", "Ge", "Ge", "Ge", "Ge", "Ge", "Ge", "Ge", "Ge", "Ge", "Ge", "Ge", "Ge", "Ge", "Ge", "Ge", "Ge", "Ge", "Ge", "Ge", "Ge", "Ge", "Ge", "Ge", "Ge", "Ge", "Ge", "Ge", "Ge", "Ge", "Ge", "Ge", "Sn", "Ge", "Sn", "Ge", "Sn", "Ge", "Ge", "Ge", "Ge", "Ge", "Ge", "Sn", "Ge", "Ge", "Ge", "Ge", "Ge", "Ge", "Ge", "Ge", "Ge", "Ge", "Ge", "Ge", "Sn", "Ge", "Ge", "Ge", "Ge"], "positions_A": [[7.978, 7.997, 0.664], [1.981, 7.974, 2.105], [2.002, 1.999, 3.507], [7.993, 1.999, 4.932], [7.994, 8.002, 6.373], [2.003, 7.994, 7.785], [2.003, 1.997, 9.204], [7.995, 1.997, 10.62], [7.996, 7.99, 12.039], [2.004, 7.991, 13.46], [1.999, 1.993, 14.89], [7.986, 1.99, 16.309], [7.982, 3.992, 0.655], [1.981, 4.014, 2.102], [1.971, 5.993, 3.543], [7.994, 5.992, 4.986], [7.994, 3.983, 6.374], [2.003, 3.99, 7.785], [2.0, 5.991, 9.2], [7.994, 5.99, 10.621], [7.995, 3.992, 12.043], [2.004, 3.989, 13.463], [2.011, 5.992, 14.873], [7.981, 5.995, 16.251], [4.006, 7.9, 0.737], [6.009, 7.97, 2.125], [5.99, 2.001, 3.515], [3.994, 1.999, 4.937], [3.996, 7.99, 6.359], [5.992, 7.993, 7.784], [5.993, 1.997, 9.205], [3.996, 1.997, 10.619], [3.994, 7.992, 12.033], [5.991, 7.993, 13.445], [5.996, 1.989, 14.877], [4.005, 1.989, 16.305], [4.002, 4.09, 0.727], [6.009, 4.018, 2.116], [6.021, 5.992, 3.557], [3.993, 5.992, 4.937], [3.995, 3.995, 6.359], [5.992, 3.991, 7.784], [5.995, 5.991, 9.201], [3.996, 5.99, 10.62], [3.996, 3.989, 12.038], [5.992, 3.988, 13.455], [5.983, 5.996, 14.853], [4.008, 5.995, 16.302], [-0.004, -0.035, 17.703], [1.984, 7.96, 19.13], [1.911, 2.023, 20.447], [0.051, 2.017, 21.996], [0.104, 7.979, 23.373], [1.949, 7.951, 24.978], [1.914, 1.994, 26.36], [0.027, 2.022, 27.919], [-0.018, 4.024, 17.683], [1.982, 4.022, 19.075], [2.01, 5.96, 20.568], [0.025, 5.97, 21.995], [0.026, 4.005, 23.464], [1.965, 4.026, 24.989], [1.972, 5.989, 26.483], [0.103, 5.981, 28.022], [4.004, 7.987, 17.737], [6.011, 7.969, 19.156], [6.082, 1.993, 20.544], [3.949, 2.012, 22.005], [3.87, 7.911, 23.496], [6.02, 0.052, 24.892], [6.088, 2.095, 26.434], [3.98, 2.017, 27.925], [4.014, 3.993, 17.715], [6.009, 4.008, 19.152], [5.984, 5.987, 20.618], [3.973, 5.961, 22.055], [3.978, 4.053, 23.586], [6.033, 3.968, 24.908], [5.99, 5.921, 26.574], [3.87, 5.977, 28.041], [0.022, 0.01, 29.371], [1.96, 7.989, 30.872], [1.911, 1.987, 32.275], [-0.023, 1.995, 33.734], [0.048, 3.996, 29.409], [1.96, 4.003, 30.924], [1.97, 6.008, 32.336], [-0.008, 6.0, 33.77], [3.971, 7.931, 29.481], [6.027, 7.959, 30.824], [6.075, 1.998, 32.194], [4.015, 1.995, 33.748], [3.945, 4.056, 29.52], [6.026, 4.031, 30.827], [6.019, 5.996, 32.309], [4.001, 6.0, 33.735]]}, "run_times": ["r²SCAN+rVV10 relaxation of the 32-atom cell in our DFT code (32 atoms): 19 s on 16 vCPUs (AMD EPYC).", "HSE06 levels of the 32-atom cell in our DFT code (32 atoms): 31 s on 16 vCPUs (Intel Xeon).", "r²SCAN+rVV10 relaxation of a random cell of 256 atoms in our DFT code, 4 runs (256 atoms): 279 to 317 s each on 32 vCPUs (AMD EPYC).", "HSE06 levels of a random cell of 256 atoms in our DFT code, 4 runs (256 atoms): 26 to 32 s each on one H200."]}